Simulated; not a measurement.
{"formula": "Mg2In2S5", "space_group": "P-3m1", "property": "effective masses", "method": {"name": "r²SCAN+rVV10 without spin–orbit coupling or phonons, as the bare bands' conductivity masses, averaged over each edge's carriers at 300 K", "program": "The DFT code and BoltzTraP2 26.3.1", "known_error": "In our tests against HSE06 with spin–orbit coupling, r²SCAN's mean masses were 8% off for the electrons of 12 semiconductors and 13% off for the holes of nine, which were mostly too light."}, "notes": ["A carrier's mass is the harmonic mean over directions.", "The distance to the next band is the least at one k-point, among the states within 0.1 eV of the edge.", "Spin–orbit coupling on its heavy atoms can change the masses markedly.", "Spin–orbit coupling splits a degenerate valence top, and can make the holes' density-of-states mass lighter.", "Values are capped at 50 mₑ. A heavier mass is only rough, and the interpolation's noise can make it far too light.", "The remaining notes are on the crystal's structure and ground state.", "The gap in r²SCAN+rVV10 is typically 20 to 30% too narrow, by our tests."], "structure": {"cell": {"a": 3.844, "c": 15.646}, "sites": [["Mg", "2d", "1/3", "2/3", 0.0952], ["In", "2d", "1/3", "2/3", 0.6711], ["S", "1a", 0, 0, 0], ["S", "2d", "1/3", "2/3", 0.4025], ["S", "2d", "1/3", "2/3", 0.8229]], "relaxed_in": "r²SCAN+rVV10", "starting_structure": "a calculated one, made by putting other elements into a structure from the Materials Project or the Crystallography Open Database and relaxing it with the learned potential PET-OMat"}, "values": {"electron_mass_mₑ": 0.24, "electron_masses_by_direction_mₑ": {"in the ab plane": 0.22, "along c": 0.28}, "electron_density_of_states_mass_mₑ": 0.23, "effective_density_of_conduction_states_at_300_K_per_cm3": 2.7e+18, "conduction_bottom_at": "Γ", "distance_to_the_next_conduction_band_eV": 0.68, "hole_mass_mₑ": 2.5, "hole_masses_by_direction_mₑ": {"in the ab plane": 1.6, "along c": "over 50"}, "hole_density_of_states_mass_mₑ": 5.6, "effective_density_of_valence_states_at_300_K_per_cm3": 3.4e+20, "valence_top_at": "Γ", "distance_to_the_next_valence_band_eV": 0.0}, "ground_state": {"method": "r²SCAN+rVV10", "program": "dft", "energy_above_hull_meV_per_atom": 41, "magnetic_order": "none"}, "notes_on_the_results": {"notes": ["Holes, whose edge lies at Γ: 1.65 mₑ in the ab plane and 580 along c, with a harmonic mean of 2.47. Their density-of-states mass, with all bands and valleys, is 5.65 mₑ. Two bands meet at the edge."]}, "run_times": {"this_property": ["r²SCAN+rVV10 single point with band energies, 2 runs (9 atoms, 72 k-points): 8 s (bands at 48 k-points) and 9 s (bands at 38 k-points) on 4 vCPUs (AMD EPYC).", "r²SCAN+rVV10 single point with band energies, 4 runs (9 atoms, 72 k-points): from 8 s to 11 s (both of those: bands at 320 k-points) on 16 vCPUs (AMD EPYC), summing to 37 s.", "BoltzTraP2, band interpolation and Boltzmann transport (9 atoms, 6 bands, 477 irreducible k-points): 20 s on 4 vCPUs (AMD EPYC).", "Together these used 12 vCPU-minutes."]}}